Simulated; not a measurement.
{"series": "dissociative adsorption, as the site's atoms change (reaction: BH₃(g) → BH₂* + H*; crystal: Ge; face: (001)-2×1; cover of the other sites: none; site: neighbouring atoms of two dimers in one row)", "what_changes": "the site's atoms", "about": "These values are gathered from the members' own records, and the series may have further members that aren't given here. A pair of members is compared in the methods that have both. The methods disagree on it if two put it in opposite orders, each by more than any stated margin, and it's otherwise too close to tell if one is within that margin. Signs are counted likewise. A percentage is null where the mean size is within the margin. Agreement between methods doesn't show that they're right.", "quantities": [{"quantity": "the barrier from the lowest earlier minimum on the surface to the saddle, in eV", "methods_and_checks": ["Plane-wave PAW DFT on slabs in the DFT code, with no zero-point terms. A learned potential proposed the structures, r²SCAN+rVV10 converged them, and any other method is a single point on those. This sort of step missed our check against measurements. Against 3 measured activation energies of hydrides' and HCl's sticking on Si(001) and Ge(001), with zero-point terms added and the lowest of our mechanisms for each, r²SCAN+rVV10 was off by 0.33 eV on average (98% of their mean size), and too low in each. On the same structures the error was 0.26 eV (77%) in HSE06-D3(BJ), 0.21 eV (62%) in rev-vdW-DF2, 0.19 eV (57%) in RPBE. An apparent activation energy of sticking is only a rough measure of the saddle's energy from the gas. RPBE has no dispersion term, so can put a state that dispersion binds, as it does a large adsorbed molecule, far too high. The methods' agreement is therefore also counted without it."], "members": [{"member": "at neighbouring atoms of two dimers in one row (bare Ge and bare Ge)", "note": "In its lowest product a fragment is also bonded to a further atom of the surface, and other members may have missed such a form.", "r²SCAN+rVV10": 0.71, "HSE06-D3(BJ)": 0.75, "rev-vdW-DF2": 0.64, "RPBE": 0.66}, {"member": "at neighbouring atoms of two dimers in one row (bare Ge and bare Sn)", "note": "In its lowest product a fragment is also bonded to a further atom of the surface, and other members may have missed such a form.", "r²SCAN+rVV10": 0.94, "HSE06-D3(BJ)": 0.96, "rev-vdW-DF2": 0.88, "RPBE": 0.9}], "agreement": {"margin": 0.03, "all methods but RPBE": {"on_each_member's_sign": {"agree": 2, "disagree": 0}, "on_each_pair's_order": {"agree": 1, "disagree": 0}}, "all methods": {"on_each_member's_sign": {"agree": 2, "disagree": 0}, "on_each_pair's_order": {"agree": 1, "disagree": 0}}, "HSE06-D3(BJ) against r²SCAN+rVV10": {"on_each_member's_sign": {"agree": 2, "disagree": 0}, "on_each_pair's_order": {"agree": 1, "disagree": 0}, "mean_difference": 0.03, "mean_absolute_difference_as_percent_of_the_mean_size": 3.6, "mean_absolute_difference_in_changes_between_members_as_percent_of_their_mean_size": 8.7}, "rev-vdW-DF2 against r²SCAN+rVV10": {"on_each_member's_sign": {"agree": 2, "disagree": 0}, "on_each_pair's_order": {"agree": 1, "disagree": 0}, "mean_difference": -0.065, "mean_absolute_difference_as_percent_of_the_mean_size": 7.9, "mean_absolute_difference_in_changes_between_members_as_percent_of_their_mean_size": 4.3}, "RPBE against r²SCAN+rVV10": {"on_each_member's_sign": {"agree": 2, "disagree": 0}, "on_each_pair's_order": {"agree": 1, "disagree": 0}, "mean_difference": -0.045, "mean_absolute_difference_as_percent_of_the_mean_size": 5.5, "mean_absolute_difference_in_changes_between_members_as_percent_of_their_mean_size": 4.3}}}, {"quantity": "the largest rise on the whole way from the reactants to the products, any desorption included, in eV", "methods_and_checks": ["Plane-wave PAW DFT on slabs in the DFT code, with no zero-point terms. A learned potential proposed the structures, r²SCAN+rVV10 converged them, and any other method is a single point on those. This sort of step missed our check against measurements. Against 3 measured activation energies of hydrides' and HCl's sticking on Si(001) and Ge(001), with zero-point terms added and the lowest of our mechanisms for each, r²SCAN+rVV10 was off by 0.33 eV on average (98% of their mean size), and too low in each. On the same structures the error was 0.26 eV (77%) in HSE06-D3(BJ), 0.21 eV (62%) in rev-vdW-DF2, 0.19 eV (57%) in RPBE. An apparent activation energy of sticking is only a rough measure of the saddle's energy from the gas. RPBE has no dispersion term, so can put a state that dispersion binds, as it does a large adsorbed molecule, far too high. The methods' agreement is therefore also counted without it."], "members": [{"member": "at neighbouring atoms of two dimers in one row (bare Ge and bare Ge)", "note": "In its lowest product a fragment is also bonded to a further atom of the surface, and other members may have missed such a form.", "r²SCAN+rVV10": 0.71, "HSE06-D3(BJ)": 0.75, "rev-vdW-DF2": 0.64, "RPBE": 0.66}, {"member": "at neighbouring atoms of two dimers in one row (bare Ge and bare Sn)", "note": "In its lowest product a fragment is also bonded to a further atom of the surface, and other members may have missed such a form.", "r²SCAN+rVV10": 0.94, "HSE06-D3(BJ)": 0.96, "rev-vdW-DF2": 0.88, "RPBE": 0.9}], "agreement": {"margin": 0.03, "all methods but RPBE": {"on_each_member's_sign": {"agree": 2, "disagree": 0}, "on_each_pair's_order": {"agree": 1, "disagree": 0}}, "all methods": {"on_each_member's_sign": {"agree": 2, "disagree": 0}, "on_each_pair's_order": {"agree": 1, "disagree": 0}}, "HSE06-D3(BJ) against r²SCAN+rVV10": {"on_each_member's_sign": {"agree": 2, "disagree": 0}, "on_each_pair's_order": {"agree": 1, "disagree": 0}, "mean_difference": 0.03, "mean_absolute_difference_as_percent_of_the_mean_size": 3.6, "mean_absolute_difference_in_changes_between_members_as_percent_of_their_mean_size": 8.7}, "rev-vdW-DF2 against r²SCAN+rVV10": {"on_each_member's_sign": {"agree": 2, "disagree": 0}, "on_each_pair's_order": {"agree": 1, "disagree": 0}, "mean_difference": -0.065, "mean_absolute_difference_as_percent_of_the_mean_size": 7.9, "mean_absolute_difference_in_changes_between_members_as_percent_of_their_mean_size": 4.3}, "RPBE against r²SCAN+rVV10": {"on_each_member's_sign": {"agree": 2, "disagree": 0}, "on_each_pair's_order": {"agree": 1, "disagree": 0}, "mean_difference": -0.045, "mean_absolute_difference_as_percent_of_the_mean_size": 5.5, "mean_absolute_difference_in_changes_between_members_as_percent_of_their_mean_size": 4.3}}}, {"quantity": "the saddle's energy from the gas, in eV", "methods_and_checks": ["Plane-wave PAW DFT on slabs in the DFT code, with no zero-point terms. A learned potential proposed the structures, r²SCAN+rVV10 converged them, and any other method is a single point on those. This sort of step missed our check against measurements. Against 3 measured activation energies of hydrides' and HCl's sticking on Si(001) and Ge(001), with zero-point terms added and the lowest of our mechanisms for each, r²SCAN+rVV10 was off by 0.33 eV on average (98% of their mean size), and too low in each. On the same structures the error was 0.26 eV (77%) in HSE06-D3(BJ), 0.21 eV (62%) in rev-vdW-DF2, 0.19 eV (57%) in RPBE. An apparent activation energy of sticking is only a rough measure of the saddle's energy from the gas. RPBE has no dispersion term, so can put a state that dispersion binds, as it does a large adsorbed molecule, far too high. The methods' agreement is therefore also counted without it."], "members": [{"member": "at neighbouring atoms of two dimers in one row (bare Ge and bare Ge)", "note": "In its lowest product a fragment is also bonded to a further atom of the surface, and other members may have missed such a form.", "r²SCAN+rVV10": -0.77, "HSE06-D3(BJ)": -0.7, "rev-vdW-DF2": -0.54, "RPBE": -0.21}, {"member": "at neighbouring atoms of two dimers in one row (bare Ge and bare Sn)", "note": "In its lowest product a fragment is also bonded to a further atom of the surface, and other members may have missed such a form.", "r²SCAN+rVV10": -0.54, "HSE06-D3(BJ)": -0.49, "rev-vdW-DF2": -0.3, "RPBE": 0.03}], "agreement": {"margin": 0.03, "all methods but RPBE": {"on_each_member's_sign": {"agree": 2, "disagree": 0}, "on_each_pair's_order": {"agree": 1, "disagree": 0}}, "all methods": {"on_each_member's_sign": {"agree": 1, "disagree": 0, "too_close_to_tell": 1}, "on_each_pair's_order": {"agree": 1, "disagree": 0}}, "HSE06-D3(BJ) against r²SCAN+rVV10": {"on_each_member's_sign": {"agree": 2, "disagree": 0}, "on_each_pair's_order": {"agree": 1, "disagree": 0}, "mean_difference": 0.06, "mean_absolute_difference_as_percent_of_the_mean_size": 9.2, "mean_absolute_difference_in_changes_between_members_as_percent_of_their_mean_size": 8.7}, "rev-vdW-DF2 against r²SCAN+rVV10": {"on_each_member's_sign": {"agree": 2, "disagree": 0}, "on_each_pair's_order": {"agree": 1, "disagree": 0}, "mean_difference": 0.235, "mean_absolute_difference_as_percent_of_the_mean_size": 35.9, "mean_absolute_difference_in_changes_between_members_as_percent_of_their_mean_size": 4.3}, "RPBE against r²SCAN+rVV10": {"on_each_member's_sign": {"agree": 1, "disagree": 0, "too_close_to_tell": 1}, "on_each_pair's_order": {"agree": 1, "disagree": 0}, "mean_difference": 0.565, "mean_absolute_difference_as_percent_of_the_mean_size": 86.3, "mean_absolute_difference_in_changes_between_members_as_percent_of_their_mean_size": 4.3}}}, {"quantity": "the adsorption energy, in eV", "methods_and_checks": ["Plane-wave PAW DFT on slabs in the DFT code, with no zero-point terms. A learned potential proposed the structures, r²SCAN+rVV10 converged them, and any other method is a single point on those. This sort of step missed our check against measurements. Against 3 measured activation energies of hydrides' and HCl's sticking on Si(001) and Ge(001), with zero-point terms added and the lowest of our mechanisms for each, r²SCAN+rVV10 was off by 0.33 eV on average (98% of their mean size), and too low in each. On the same structures the error was 0.26 eV (77%) in HSE06-D3(BJ), 0.21 eV (62%) in rev-vdW-DF2, 0.19 eV (57%) in RPBE. An apparent activation energy of sticking is only a rough measure of the saddle's energy from the gas. RPBE has no dispersion term, so can put a state that dispersion binds, as it does a large adsorbed molecule, far too high. The methods' agreement is therefore also counted without it."], "members": [{"member": "at neighbouring atoms of two dimers in one row (bare Ge and bare Ge)", "note": "In its lowest product a fragment is also bonded to a further atom of the surface, and other members may have missed such a form.", "r²SCAN+rVV10": -1.48, "HSE06-D3(BJ)": -1.44, "rev-vdW-DF2": -1.18, "RPBE": -0.88}, {"member": "at neighbouring atoms of two dimers in one row (bare Ge and bare Sn)", "note": "In its lowest product a fragment is also bonded to a further atom of the surface, and other members may have missed such a form.", "r²SCAN+rVV10": -1.48, "HSE06-D3(BJ)": -1.45, "rev-vdW-DF2": -1.19, "RPBE": -0.88}], "agreement": {"margin": 0.03, "all methods but RPBE": {"on_each_member's_sign": {"agree": 2, "disagree": 0}, "on_each_pair's_order": {"agree": 0, "disagree": 0, "too_close_to_tell": 1}}, "all methods": {"on_each_member's_sign": {"agree": 2, "disagree": 0}, "on_each_pair's_order": {"agree": 0, "disagree": 0, "too_close_to_tell": 1}}, "HSE06-D3(BJ) against r²SCAN+rVV10": {"on_each_member's_sign": {"agree": 2, "disagree": 0}, "on_each_pair's_order": {"agree": 0, "disagree": 0, "too_close_to_tell": 1}, "mean_difference": 0.035, "mean_absolute_difference_as_percent_of_the_mean_size": 2.4, "mean_absolute_difference_in_changes_between_members_as_percent_of_their_mean_size": null}, "rev-vdW-DF2 against r²SCAN+rVV10": {"on_each_member's_sign": {"agree": 2, "disagree": 0}, "on_each_pair's_order": {"agree": 0, "disagree": 0, "too_close_to_tell": 1}, "mean_difference": 0.295, "mean_absolute_difference_as_percent_of_the_mean_size": 19.9, "mean_absolute_difference_in_changes_between_members_as_percent_of_their_mean_size": null}, "RPBE against r²SCAN+rVV10": {"on_each_member's_sign": {"agree": 2, "disagree": 0}, "on_each_pair's_order": {"agree": 0, "disagree": 0, "too_close_to_tell": 1}, "mean_difference": 0.6, "mean_absolute_difference_as_percent_of_the_mean_size": 40.5, "mean_absolute_difference_in_changes_between_members_as_percent_of_their_mean_size": null}}}, {"quantity": "the reaction energy, in eV", "methods_and_checks": ["Plane-wave PAW DFT on slabs in the DFT code, with no zero-point terms. A learned potential proposed the structures, r²SCAN+rVV10 converged them, and any other method is a single point on those. This sort of step missed our check against measurements. Against 3 measured activation energies of hydrides' and HCl's sticking on Si(001) and Ge(001), with zero-point terms added and the lowest of our mechanisms for each, r²SCAN+rVV10 was off by 0.33 eV on average (98% of their mean size), and too low in each. On the same structures the error was 0.26 eV (77%) in HSE06-D3(BJ), 0.21 eV (62%) in rev-vdW-DF2, 0.19 eV (57%) in RPBE. An apparent activation energy of sticking is only a rough measure of the saddle's energy from the gas. RPBE has no dispersion term, so can put a state that dispersion binds, as it does a large adsorbed molecule, far too high. The methods' agreement is therefore also counted without it."], "members": [{"member": "at neighbouring atoms of two dimers in one row (bare Ge and bare Ge)", "note": "In its lowest product a fragment is also bonded to a further atom of the surface, and other members may have missed such a form.", "r²SCAN+rVV10": -1.77, "HSE06-D3(BJ)": -1.64, "rev-vdW-DF2": -1.45, "RPBE": -1.07}, {"member": "at neighbouring atoms of two dimers in one row (bare Ge and bare Sn)", "note": "In its lowest product a fragment is also bonded to a further atom of the surface, and other members may have missed such a form.", "r²SCAN+rVV10": -1.35, "HSE06-D3(BJ)": -1.23, "rev-vdW-DF2": -1.07, "RPBE": -0.68}], "agreement": {"margin": 0.03, "all methods but RPBE": {"on_each_member's_sign": {"agree": 2, "disagree": 0}, "on_each_pair's_order": {"agree": 1, "disagree": 0}}, "all methods": {"on_each_member's_sign": {"agree": 2, "disagree": 0}, "on_each_pair's_order": {"agree": 1, "disagree": 0}}, "HSE06-D3(BJ) against r²SCAN+rVV10": {"on_each_member's_sign": {"agree": 2, "disagree": 0}, "on_each_pair's_order": {"agree": 1, "disagree": 0}, "mean_difference": 0.125, "mean_absolute_difference_as_percent_of_the_mean_size": 8.0, "mean_absolute_difference_in_changes_between_members_as_percent_of_their_mean_size": 2.4}, "rev-vdW-DF2 against r²SCAN+rVV10": {"on_each_member's_sign": {"agree": 2, "disagree": 0}, "on_each_pair's_order": {"agree": 1, "disagree": 0}, "mean_difference": 0.3, "mean_absolute_difference_as_percent_of_the_mean_size": 19.2, "mean_absolute_difference_in_changes_between_members_as_percent_of_their_mean_size": 9.5}, "RPBE against r²SCAN+rVV10": {"on_each_member's_sign": {"agree": 2, "disagree": 0}, "on_each_pair's_order": {"agree": 1, "disagree": 0}, "mean_difference": 0.685, "mean_absolute_difference_as_percent_of_the_mean_size": 43.9, "mean_absolute_difference_in_changes_between_members_as_percent_of_their_mean_size": 7.1}}}]}